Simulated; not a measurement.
{"material": "amorphous SiO₂/largely crystalline HfO₂ with an oxide layer of 50% Al and 50% P", "family": "dipole layers between amorphous silica and largely crystalline hafnia", "design": {"dopant": "P", "codopant": "Al", "share": 50}, "added_cations_1e14_per_cm2": {"Al": 3.63, "P": 3.63}, "method": "Learned potentials made this structure. NEP89 quenched the two films, and PET-MAD relaxed them, and then, with every mass set to 25 u, melted the middle of the stack at 5000 K, held it at 3200 K for 4.5 ps, cooled it to 1400 K in 9 ps and then to 100 K, and relaxed it. r²SCAN at 500 eV (PAW, Γ point, dipole correction) then relaxed it for up to 12 steps, towards 0.12 eV/Å. Atoms tagged 0 stayed where the potentials put them, and those tagged 2 moved as one body. The undoped stacks' and crystalline oxides' values were calculated beforehand in the DFT code, with the same PAW files. A threshold shift is the vacuum step of a blank, which is the same stack with a layer of HfO₂, less this stack's. In trials with P alone, no chain of bonds joined the silica to the hafnia in 3 of 16 cells. The shift of such a cell is that of two separate faces with the oxide between them, and not of a bonded gate stack.", "check_against_measurements": "This method missed its check: for six elements, differences between mean shifts were 0.32 V off, where 0.25 was allowed and predicting no change gives 0.44. That supports a large change's direction, and not its size. The other quantities are unchecked. Measured with Al alone, in other stacks: +40 mV for each 10¹⁴/cm² (Suarez-Segovia et al., IEEE Electron Device Letters), and +0.12 V for 0.56 nm of its oxide (Zheng et al., IEEE Transactions on Electron Devices, 2022). No measured shift was compared for P.", "limits": "There is no silicon channel, gate metal or fixed charge, and the layer was put at the interface by hand. The potentials have no explicit long-range electrostatics. PET-MAD's energies favour large dipoles more than r²SCAN's do, so it probably exaggerates differences between layers. The slab's free faces can set its gap. The melt's height is fixed by an assumed volume for each oxide, which the added thickness mostly repeats.", "note": "This is one small glass. Its step scatters from glass to glass by 0.6 to 1.2 V, depending on the layer, so only the mean of many is a prediction. A state's shares are as the DFT code divides it among the atoms, and another division would give other shares.", "zero_of_the_shifts": "The blank only adds HfO₂ to HfO₂, which should shift nothing, yet its vacuum step lies 0.26 ± 0.05 V from that of the stack with no layer, for an unknown cause. So the zero of these shifts is unsure by about that much, and those from the blank were mostly more negative than the measured ones. This layer's mean shift is negative from the blank and positive from the stack with no layer, so the calculation doesn't show which way it moves a threshold.", "threshold_shift_of_all_cells_V": {"mean": -0.025, "standard_error": 0.11, "cells": 124, "mean_from_the_stack_with_no_layer": 0.246}, "r2SCAN": {"vacuum_step_hafnia_less_silica_eV": -1.132, "slab_gap_eV": 4.287, "highest_filled_state_shares": {"O": 0.95, "Si": 0.0, "Hf": 0.01, "Al": 0.0, "P": 0.04}, "lowest_empty_state_shares": {"O": 0.4, "Si": 0.0, "Hf": 0.6, "Al": 0.0, "P": 0.0}, "threshold_shift_V": -0.491, "largest_force_left_eV_per_angstrom": 0.104, "dopants": {"Al": {"effective_coordination_number": 4.1, "oxygen_bond_angstrom": 1.783, "share_of_its_oxygens_on_Si": 0.24, "share_of_its_oxygens_on_Hf": 0.53}, "P": {"effective_coordination_number": 3.91, "oxygen_bond_angstrom": 1.531, "share_of_its_oxygens_on_Si": 0.07, "share_of_its_oxygens_on_Hf": 0.53}}, "Si_O_Si_bridges": 46, "oxygens_on_one_Si": 4, "O_O_bonds": 0}, "structure_from_the_learned_potentials": {"cell_angstrom": [10.5, 10.5, 29.0], "elements": "O Si O Si O O O Si Si Si Si O O O O O O O Si O O O O O O O O Si Si O O O Si Si Si Si O O O O O Si O Si Si O O Si O O O Si Si Si O O Si O O O O O O O O O O Si Si O O Si O O O O Hf O Hf O Hf O O O O O O O Hf O O O O Hf O Hf Hf Hf Hf Hf O O O O O O O O Hf Hf O O O O O O O O Hf Hf O O Hf O Hf O O Hf O Hf O Hf O O Hf O Hf O Hf Hf O Hf O O O O O Al O O O O P O O O O O O O O P Al Al P P Al O", "tags": "111000110111011110001100110111010010110011110001111000000001000001000001122112111111121221121221221122221211112111222112122222222112112122121122111111111111111111111111", "positions_angstrom": [[9.503, 2.386, 16.155], [3.275, 2.228, 11.868], [6.379, 2.4, 9.868], [8.991, 2.382, 6.182], [5.299, 9.043, 7.081], [9.316, 6.219, 5.096], [2.312, 1.306, 12.801], [8.905, 1.031, 11.309], [4.609, 7.704, 7.664], [1.976, 4.887, 11.289], [6.285, 2.393, 11.519], [1.484, 10.366, 9.916], [9.418, 9.768, 7.443], [8.78, 1.562, 9.776], [6.92, 5.549, 9.393], [2.383, 6.406, 11.731], [4.37, 5.106, 9.393], [3.86, 3.095, 7.969], [1.38, 1.75, 6.541], [6.755, 5.609, 5.088], [2.909, 3.794, 12.08], [4.919, 7.589, 9.259], [10.026, 8.776, 5.095], [5.055, 3.831, 5.829], [6.466, 3.866, 12.162], [9.238, 9.969, 10.995], [8.08, 2.36, 7.536], [5.485, 6.16, 9.846], [9.795, 5.83, 11.394], [10.358, 7.202, 12.038], [10.437, 7.407, 7.293], [7.521, 1.447, 12.031], [5.292, 5.45, 5.762], [2.692, 6.386, 6.113], [2.581, 0.824, 9.218], [8.342, 5.941, 8.722], [5.71, 6.29, 11.456], [9.537, 5.673, 9.77], [0.071, 2.704, 6.454], [8.96, 0.892, 5.477], [2.01, 4.488, 9.682], [0.867, 0.616, 13.044], [0.402, 4.682, 11.716], [0.279, 9.577, 10.652], [9.948, 10.167, 5.945], [8.339, 5.241, 7.281], [8.464, 3.611, 5.263], [7.44, 1.643, 8.844], [10.244, 1.438, 12.158], [0.966, 9.54, 12.191], [4.852, 1.904, 12.106], [4.161, 2.634, 6.447], [5.199, 0.071, 7.596], [8.218, 5.172, 5.662], [0.951, 0.298, 5.942], [2.693, 2.35, 5.775], [10.4, 7.28, 5.663], [2.547, 5.174, 7.206], [3.906, 0.121, 8.574], [0.043, 8.391, 9.597], [8.208, 7.57, 8.562], [5.4, 6.366, 7.129], [3.919, 6.022, 5.079], [6.625, 0.3, 8.303], [1.715, 1.569, 8.104], [3.033, 1.877, 10.323], [4.995, 1.237, 6.47], [9.597, 8.398, 8.293], [3.162, 4.442, 8.534], [3.12, 7.67, 7.007], [1.366, 6.71, 5.261], [6.779, 5.428, 12.311], [5.432, 2.622, 20.156], [1.838, 9.646, 23.917], [1.84, 6.149, 23.921], [1.016, 4.717, 16.051], [3.875, 4.221, 19.85], [1.837, 2.646, 23.918], [3.924, 1.242, 16.462], [0.13, 6.107, 20.372], [3.816, 0.872, 19.798], [2.815, 6.014, 20.114], [5.136, 0.791, 18.232], [5.455, 6.158, 20.309], [8.654, 10.066, 15.768], [4.244, 4.399, 21.908], [8.485, 5.569, 15.402], [9.493, 4.404, 21.907], [2.989, 7.897, 23.493], [2.868, 9.563, 19.937], [8.216, 5.814, 19.903], [9.497, 7.896, 21.908], [0.279, 9.794, 20.183], [2.986, 0.897, 23.49], [6.764, 0.899, 22.104], [9.458, 4.211, 16.632], [0.403, 9.647, 22.388], [5.654, 6.148, 22.392], [3.945, 7.762, 19.805], [9.094, 7.776, 19.811], [9.49, 0.903, 21.905], [1.518, 4.399, 22.103], [9.53, 9.651, 23.856], [9.528, 2.651, 23.858], [10.247, 4.773, 18.36], [9.531, 6.148, 23.863], [5.189, 4.417, 18.324], [10.485, 7.795, 18.391], [1.42, 9.498, 18.385], [1.277, 6.175, 18.736], [6.768, 4.4, 22.102], [2.469, 4.546, 18.05], [10.003, 2.76, 20.138], [10.383, 0.345, 17.796], [4.24, 0.898, 21.908], [7.091, 6.148, 23.921], [4.281, 9.649, 23.865], [8.266, 9.671, 19.979], [6.327, 2.668, 18.129], [8.235, 0.899, 23.489], [4.974, 7.242, 18.132], [4.281, 6.146, 23.861], [8.24, 7.898, 23.492], [1.523, 7.898, 22.102], [2.986, 4.396, 23.492], [7.087, 2.65, 23.919], [6.771, 7.897, 22.104], [5.65, 2.65, 22.391], [7.089, 9.647, 23.918], [6.733, 9.8, 18.648], [7.5, 7.823, 18.509], [5.651, 9.647, 22.393], [5.418, 9.492, 20.148], [7.714, 4.176, 17.795], [0.401, 2.649, 22.389], [7.719, 1.198, 18.622], [8.238, 4.399, 23.491], [1.515, 0.898, 22.101], [9.496, 0.851, 19.645], [0.403, 6.149, 22.392], [2.819, 2.572, 19.96], [6.617, 5.947, 18.634], [4.246, 7.904, 21.911], [4.277, 2.648, 23.86], [6.414, 9.514, 16.626], [1.621, 9.079, 16.291], [8.344, 5.625, 12.073], [9.967, 0.699, 16.04], [2.815, 2.929, 16.123], [3.937, 8.107, 15.702], [7.691, 7.893, 15.097], [2.207, 8.299, 14.001], [2.745, 8.965, 15.275], [6.654, 10.019, 14.138], [6.533, 5.982, 13.857], [0.456, 0.507, 14.564], [2.683, 0.625, 17.931], [6.213, 6.212, 16.262], [2.506, 7.707, 18.279], [5.566, 2.346, 16.358], [3.452, 5.396, 15.969], [2.442, 4.362, 16.494], [4.471, 6.724, 16.539], [1.458, 7.66, 12.563], [7.286, 9.521, 15.354], [7.258, 6.421, 15.146], [9.545, 4.547, 20.044], [3.371, 10.377, 15.074]]}, "structure_after_r2SCAN": {"cell_angstrom": [10.5, 10.5, 29.0], "elements": "O Si O Si O O O Si Si Si Si O O O O O O O Si O O O O O O O O Si Si O O O Si Si Si Si O O O O O Si O Si Si O O Si O O O Si Si Si O O Si O O O O O O O O O O Si Si O O Si O O O O Hf O Hf O Hf O O O O O O O Hf O O O O Hf O Hf Hf Hf Hf Hf O O O O O O O O Hf Hf O O O O O O O O Hf Hf O O Hf O Hf O O Hf O Hf O Hf O O Hf O Hf O Hf Hf O Hf O O O O O Al O O O O P O O O O O O O O P Al Al P P Al O", "tags": "111000110111011110001100110111010010110011110001111000000001000001000001122112111111121221121221221122221211112111222112122222222112112122121122111111111111111111111111", "positions_angstrom": [[9.56, 1.555, 16.141], [3.273, 2.054, 11.895], [6.396, 2.313, 9.874], [8.991, 2.382, 6.182], [5.299, 9.043, 7.081], [9.316, 6.219, 5.096], [2.352, 1.066, 12.805], [8.928, 0.896, 11.33], [4.609, 7.704, 7.664], [1.936, 4.662, 11.238], [6.271, 2.23, 11.51], [1.455, 10.334, 9.879], [9.418, 9.768, 7.443], [8.805, 1.49, 9.807], [6.906, 5.556, 9.372], [2.34, 6.194, 11.556], [4.334, 5.125, 9.406], [3.86, 3.095, 7.969], [1.38, 1.75, 6.541], [6.755, 5.609, 5.088], [2.853, 3.608, 12.106], [4.922, 7.586, 9.262], [10.026, 8.776, 5.095], [5.055, 3.831, 5.829], [6.367, 3.712, 12.105], [9.261, 9.852, 10.942], [8.08, 2.36, 7.536], [5.476, 6.153, 9.853], [9.766, 5.628, 11.351], [10.301, 6.994, 12.008], [10.437, 7.407, 7.293], [7.528, 1.304, 12.038], [5.292, 5.45, 5.762], [2.692, 6.386, 6.113], [2.566, 0.793, 9.203], [8.342, 5.941, 8.722], [5.714, 6.205, 11.465], [9.54, 5.582, 9.723], [0.071, 2.704, 6.454], [8.96, 0.892, 5.477], [1.996, 4.293, 9.639], [0.938, 0.313, 13.046], [0.358, 4.458, 11.656], [0.309, 9.478, 10.608], [9.948, 10.167, 5.945], [8.339, 5.241, 7.281], [8.464, 3.611, 5.263], [7.476, 1.608, 8.847], [10.259, 1.185, 12.261], [1.03, 9.302, 12.111], [4.851, 1.706, 12.1], [4.161, 2.634, 6.447], [5.199, 0.071, 7.596], [8.218, 5.172, 5.662], [0.951, 0.298, 5.942], [2.693, 2.35, 5.775], [10.4, 7.28, 5.663], [2.547, 5.174, 7.206], [3.906, 0.121, 8.574], [0.086, 8.296, 9.564], [8.208, 7.57, 8.562], [5.4, 6.366, 7.129], [3.919, 6.022, 5.079], [6.625, 0.3, 8.303], [1.715, 1.569, 8.104], [3.026, 1.79, 10.341], [4.995, 1.237, 6.47], [9.597, 8.398, 8.293], [3.162, 4.442, 8.534], [3.12, 7.67, 7.007], [1.366, 6.71, 5.261], [6.75, 5.25, 12.255], [5.516, 1.681, 20.063], [1.909, 8.691, 23.819], [1.91, 5.193, 23.823], [1.095, 3.906, 15.965], [3.955, 3.308, 19.76], [1.907, 1.691, 23.819], [3.988, 0.42, 16.422], [0.205, 5.168, 20.268], [3.909, -0.054, 19.71], [2.876, 5.093, 20.011], [5.224, -0.118, 18.134], [5.512, 5.223, 20.207], [8.855, 9.287, 15.556], [4.314, 3.443, 21.81], [8.471, 4.604, 15.196], [9.563, 3.449, 21.808], [3.06, 6.942, 23.395], [2.934, 8.638, 19.852], [8.289, 4.883, 19.801], [9.567, 6.941, 21.81], [0.335, 8.827, 20.086], [3.056, -0.058, 23.392], [6.835, -0.056, 22.006], [9.519, 3.375, 16.524], [0.474, 8.691, 22.29], [5.724, 5.193, 22.294], [4.003, 6.841, 19.712], [9.175, 6.854, 19.71], [9.56, -0.052, 21.807], [1.589, 3.443, 22.005], [9.6, 8.695, 23.758], [9.598, 1.696, 23.759], [10.32, 3.842, 18.266], [9.602, 5.193, 23.765], [5.275, 3.496, 18.244], [10.55, 6.865, 18.278], [1.502, 8.588, 18.306], [1.346, 5.251, 18.629], [6.839, 3.444, 22.004], [2.556, 3.639, 17.946], [10.066, 1.829, 20.041], [10.474, -0.536, 17.728], [4.31, -0.057, 21.809], [7.161, 5.193, 23.822], [4.351, 8.694, 23.767], [8.332, 8.744, 19.888], [6.432, 1.765, 18.044], [8.306, -0.056, 23.391], [5.041, 6.37, 18.036], [4.351, 5.19, 23.763], [8.31, 6.942, 23.394], [1.594, 6.942, 22.003], [3.056, 3.441, 23.393], [7.158, 1.695, 23.82], [6.841, 6.942, 22.005], [5.72, 1.694, 22.293], [7.16, 8.692, 23.82], [6.813, 8.888, 18.563], [7.571, 6.909, 18.431], [5.722, 8.692, 22.294], [5.484, 8.567, 20.057], [7.785, 3.3, 17.684], [0.471, 1.693, 22.29], [7.809, 0.287, 18.544], [8.308, 3.444, 23.393], [1.585, -0.058, 22.003], [9.565, -0.081, 19.561], [0.473, 5.194, 22.294], [2.916, 1.654, 19.87], [6.688, 5.039, 18.541], [4.316, 6.948, 21.812], [4.348, 1.692, 23.762], [6.635, 8.726, 16.515], [1.714, 8.31, 16.203], [8.318, 5.366, 12.0], [10.109, -0.093, 16.001], [2.859, 2.075, 15.996], [3.949, 7.228, 15.561], [8.042, 7.007, 15.338], [2.245, 7.749, 13.867], [2.836, 8.205, 15.187], [6.882, 8.844, 13.971], [6.546, 5.637, 13.84], [0.644, -0.029, 14.552], [2.76, -0.26, 17.879], [6.3, 5.369, 16.213], [2.571, 6.796, 18.166], [5.641, 1.483, 16.286], [3.553, 4.52, 15.88], [2.517, 3.507, 16.39], [4.531, 5.881, 16.436], [1.426, 7.405, 12.415], [7.526, 8.609, 15.259], [7.369, 5.64, 15.135], [9.618, 3.616, 19.945], [3.549, 9.574, 15.023]]}, "run_times": ["melt and quench of 2 cells with the learned potential PET-MAD, 64 runs (168 atoms): 2,604 to 7,128 s each on 4 vCPUs (AMD EPYC, Intel Xeon).", "r²SCAN relaxation, 127 runs (168 atoms): 114 to 1,436 s each on 16 vCPUs (AMD EPYC, Intel Xeon).", "HSE06 single point, 4 runs (168 atoms): 409 to 771 s each on 16 vCPUs (AMD EPYC, Intel Xeon)."]}